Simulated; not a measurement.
{"formula": "Ti2VO5", "space_group": "C2/c", "property": "altermagnetism and spin splitting", "method": {"name": "r²SCAN+U (U = 1.4 eV on Ti and 1 eV on V)", "program": "dft", "known_error": "Its classing of a given order agreed with a second analysis for all 137 antiferromagnets in our tests, so it is as sure as the calculated order and structure."}, "notes": ["These values belong to the calculated collinear order, which may well not be the real one, and another order would have others.", "The remaining notes are on the crystal's structure and ground state.", "In our tests on oxides, the gap in r²SCAN with a U missed measured ones by 0.5 eV on average, and was about as often too wide as too narrow.", "r²SCAN+U can choose the wrong magnetic order, or give one to a crystal that really has none."], "values": {"is_altermagnet": false, "largest_spin_moment_within_a_sphere_μB": 2.02, "best_other_order_less_best_altermagnet_meV_per_magnetic_atom": -5.2}, "structure": {"cell": {"a": 10.082, "b": 5.119, "c": 7.095, "beta": 110.76}, "sites": [["Ti", "8f", 0.1321, 0.4853, 0.2159], ["V", "4a", 0, 0, 0], ["O", "4e", 0, 0.2132, 0.25], ["O", "8f", 0.0845, 0.3533, 0.9427], ["O", "8f", 0.1953, 0.1714, 0.6639]], "relaxed_in": "r²SCAN+U (U = 1.4 eV on Ti and 1 eV on V)", "starting_structure": "a calculated one from the Open Quantum Materials Database"}, "ground_state": {"method": "r²SCAN+U", "program": "dft", "energy_above_hull_meV_per_atom": 11, "magnetic_order": "antiferromagnetic"}, "notes_on_the_results": {"notes": ["In the calculated order, spins are opposed in all of the V–V pairs at 3.55 Å and in all at 5.12 Å. The real crystal's pattern can be another.", "It isn't an altermagnet, since a translation takes one spin's atoms to the other's, which makes the two spins' bands the same at every k-point. Of the orders that were searched, the best altermagnet lies 5.2 meV per V higher. That compares the best order of each sort on the structure and k-points of the search's rougher runs, and so leaves out what each gains by relaxing."]}}